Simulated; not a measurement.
{"formula": "Cs2RbPaF8", "space_group": "I-4m2", "property": "Bader charges", "method": {"name": "r²SCAN, with Bader's analysis of the density", "program": "our DFT code", "known_error": "In our tests on over 100 crystals, our DFT code's and VASP's mean charges of an element differed by 0.01 e in the median, and by about 0.3 e at most, in perchlorates, where our DFT code's match a calculation with all the electrons."}, "notes": ["A Bader charge is not an oxidation state: in a salt it's usually smaller, and in an alloy it also counts how the atoms share the space.", "Our own script averages the atoms' charges, and gives any maximum of the density on a bond between two like atoms of a non-metal or metalloid to those atoms.", "The values leave out spin–orbit coupling.", "The remaining notes are on the crystal's structure and ground state.", "Few compounds of Pa have been made, so a missing competing phase is likelier than usual.", "Where empty 5f levels set the gap, that in r²SCAN can be far narrower than a hybrid functional's, and we haven't tested it against measurement.", "With spin–orbit coupling a gap in r²SCAN is usually too narrow, so it needn't be nearer the real one than the gap without."], "structure": {"cell": {"a": 6.458, "c": 12.291}, "sites": [["Cs", "2a", 0, 0, 0], ["Cs", "2c", 0, 0.5, 0.25], ["Rb", "2b", 0, 0, 0.5], ["Pa", "2d", 0, 0.5, 0.75], ["F", "16j", 0.1955, 0.2992, 0.6457]], "relaxed_in": "r²SCAN", "starting_structure": "a calculated one from the Alexandria database"}, "values": {"mean_charges_e": {"Cs": 0.93, "Rb": 0.92, "Pa": 3.28, "F": -0.76}, "mean_basin_volumes_Å3": {"Cs": 35.0, "Rb": 26.9, "Pa": 14.9, "F": 16.0}}, "ground_state": {"method": "r²SCAN", "program": "our DFT code", "energy_above_hull_meV_per_atom": 7, "magnetic_order": "none"}, "notes_on_the_results": {"notes": ["The basins leave out 7% of the cell, where the density is under 0.001 electrons per bohr³."]}, "run_times": {"this_property": ["Our DFT code, r²SCAN single point with Bader charges (12 atoms, 147 k-points): 36 s on 4 vCPUs (Intel Xeon)."]}}